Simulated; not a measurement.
{"formula": "Hg4TeSeS2", "space_group": "I-42m", "property": "core-level binding energy in X-ray photoemission", "of": {"line": "Te 3d5/2"}, "method": {"name": "HSE06 without the valence electrons' spin–orbit coupling, with a core electron taken out of one atom in a supercell of 64 atoms, and the valence electrons relaxed (ΔSCF)", "program": "The DFT code for the core holes in HSE06, with its own PAW data, and the DFT code for the rest", "known_error": "In our tests without moments, this calculation in HSE06 put 15 measured lines of elements past Ti too low by 0.4 to 2.8 eV, so only differences between one element's crystals should be set against measurements. None of those tests took the electron out of a crystal that is treated as having no gap, as is done here."}, "notes": ["The energies are the calculation's own, with no measured line to set their scale. In the supercell, the DFT code's search for a lower state of the electrons was off. Satellites, vibrations and surfaces are left out."], "caution": "The crystal's structure or ground state is in some doubt; see the notes after the results.", "structure": {"cell": {"a": 6.117, "c": 12.222}, "sites": [["Hg", "8i", 0.2406, 0.2406, 0.3649], ["Te", "2a", 0, 0, 0], ["Se", "2b", 0, 0, 0.5], ["S", "4d", 0, 0.5, 0.25]], "relaxed_in": "r²SCAN+rVV10", "starting_structure": "a calculated one from the Alexandria database"}, "values": {"binding_energy_from_the_fermi_level_eV": 568.85, "counted_from": "the Fermi level"}, "ground_state": {"method": "r²SCAN+rVV10", "program": "dft", "energy_above_hull_meV_per_atom": 45, "magnetic_order": "none"}, "notes_on_the_results": {"notes": ["The same calculation in plain r²SCAN gives 571.79 eV. Part of that difference is the core's own, and alike in all of the element's crystals.", "In rigid bands the hole's electron would lie 1.02 eV above the Fermi level on average, so it was taken out of the supercell. The charged supercell's potential is aligned by the far atoms, with no other correction for its images. The crystal may not screen that charge fully, which would leave the energy a little too low. We haven't tested the supercell's size in HSE06.", "The remaining notes are on the crystal's structure and ground state.", "The ground state's bands, in r²SCAN+rVV10, touch or overlap only slightly, and that functional can close a real gap."]}, "run_times": {"this_property": ["HSE06 single point (8 atoms, 128 k-points): 39 s on 16 vCPUs (AMD EPYC).", "r²SCAN+rVV10 single point (8 atoms, 128 k-points): 11 s on 4 vCPUs (Intel Xeon).", "r²SCAN single point (8 atoms, 128 k-points): 12 s on 4 vCPUs (Intel Xeon).", "HSE06 ΔSCF core-level binding energy from a ground state and a spin-polarised core-hole run (64 atoms, 16 k-points): 7.9 min on 16 vCPUs (AMD EPYC).", "r²SCAN ΔSCF core-level binding energy from a ground state and a spin-polarised core-hole run (64 atoms, 16 k-points): 9.4 min on 16 vCPUs (Intel Xeon).", "Together these used 4.8 vCPU-hours."]}}